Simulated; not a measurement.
{"series": "Reduction of M(III) with 1 × ethylenediamine, at a net charge of +3, to M(II), with no proton", "what_changes": "the element M", "about": "These values are gathered from the members' own records, and the series may have further members that aren't given here. A pair of members is compared in the methods that have both. The methods disagree on it if two put it in opposite orders, each by more than any stated margin, and it's otherwise too close to tell if one is within that margin. Signs are counted likewise. A percentage is null where the mean size is within the margin. Agreement between methods doesn't show that they're right.", "quantities": [{"quantity": "standard potential against the hydrogen electrode, in V, with 12 outer waters", "methods_and_checks": ["Single points in def2-TZVPD and SMD water, with any CCSD(T) in a local approximation (DLPNO) and near its basis limit, on B3LYP-D4's structures and vibrations of the lowest forms that a learned potential proposed, at 25 °C. Any CCSD(T) has ωB97M-V's outer waters. All methods share their arrangements, which scatter by about 6 kJ/mol a solute, so small differences between members may be chance. Against 76 potentials that were measured, or follow from measured constants, ωB97M-V's values with 12 outer waters were 0.20 V off on average (34% of their mean size), with a mean error of +0.12. The other methods' average misses were: PBE0-D3(BJ) 0.19, r²SCAN-D4 0.31, CCSD(T) 0.08 (on 12). Between like-charged cases that differ only in the ion or the ligand, the 104 changes were off by 35% of their measured mean size, and 96% of the 83 of 0.2 V or more had the right sign. Within one oxidation state, the 46 changes were off by 14% of their measured mean size, and 100% of the 35 of 0.2 V or more had the right sign. The check of ωB97M-V, whose marks were 0.3 V, 50% and 85%, was passed."], "members": [{"member": "Fe", "note": "[Fe(C₂H₉N₂)(OH)(H₂O)₄]³⁺ + e⁻ ⇌ [Fe(C₂H₈N₂)(H₂O)₄]²⁺ + H₂O.", "ωB97M-V": 0.96, "PBE0-D3(BJ)": 0.85, "r²SCAN-D4": 0.26}, {"member": "Co", "note": "[Co(C₂H₈N₂)(H₂O)₄]³⁺ + e⁻ ⇌ [Co(C₂H₈N₂)(H₂O)₄]²⁺.", "ωB97M-V": 1.16, "PBE0-D3(BJ)": 1.38, "r²SCAN-D4": 0.43}, {"member": "Ru", "note": "[Ru(C₂H₈N₂)(H₂O)₄]³⁺ + e⁻ ⇌ [Ru(C₂H₈N₂)(H₂O)₄]²⁺.", "ωB97M-V": 0.14, "PBE0-D3(BJ)": 0.03, "r²SCAN-D4": -0.34}], "agreement": {"margin": 0.05, "all methods": {"on_each_member's_sign": {"agree": 2, "disagree": 1}, "on_each_pair's_order": {"agree": 3, "disagree": 0}}, "PBE0-D3(BJ) against ωB97M-V": {"on_each_member's_sign": {"agree": 2, "disagree": 0, "too_close_to_tell": 1}, "on_each_pair's_order": {"agree": 3, "disagree": 0}, "mean_difference": 0.0, "mean_absolute_difference_as_percent_of_the_mean_size": 19.5, "mean_absolute_difference_in_changes_between_members_as_percent_of_their_mean_size": 32.4}, "r²SCAN-D4 against ωB97M-V": {"on_each_member's_sign": {"agree": 2, "disagree": 1}, "on_each_pair's_order": {"agree": 3, "disagree": 0}, "mean_difference": -0.637, "mean_absolute_difference_as_percent_of_the_mean_size": 84.5, "mean_absolute_difference_in_changes_between_members_as_percent_of_their_mean_size": 24.5}}}, {"quantity": "standard potential against the hydrogen electrode, in V, with no outer waters", "methods_and_checks": ["Single points in def2-TZVPD and SMD water, with any CCSD(T) in a local approximation (DLPNO) and near its basis limit, on B3LYP-D4's structures and vibrations of the lowest forms that a learned potential proposed, at 25 °C. Each species' form was chosen by ωB97M-V, allowing for outer waters, and so needn't be its lowest without them, or in another method. Against 76 potentials that were measured, or follow from measured constants, ωB97M-V's values with no outer waters were 0.47 V off on average (83% of their mean size), with a mean error of +0.43. The other methods' average misses were: PBE0-D3(BJ) 0.36, r²SCAN-D4 0.27, LC-ωPBE-D3(BJ) 0.44, CCSD(T) 0.29 (on 12). Between like-charged cases that differ only in the ion or the ligand, the 104 changes were off by 29% of their measured mean size, and 99% of the 83 of 0.2 V or more had the right sign. Within one oxidation state, the 46 changes were off by 18% of their measured mean size, and 100% of the 35 of 0.2 V or more had the right sign. The check of ωB97M-V, whose marks were 0.3 V, 50% and 85%, was missed."], "members": [{"member": "Fe", "note": "[Fe(C₂H₉N₂)(OH)(H₂O)₄]³⁺ + e⁻ ⇌ [Fe(C₂H₈N₂)(H₂O)₄]²⁺ + H₂O.", "ωB97M-V": 1.45, "PBE0-D3(BJ)": 1.11, "r²SCAN-D4": 0.58, "LC-ωPBE-D3(BJ)": 1.43}, {"member": "Co", "note": "[Co(C₂H₈N₂)(H₂O)₄]³⁺ + e⁻ ⇌ [Co(C₂H₈N₂)(H₂O)₄]²⁺.", "ωB97M-V": 1.92, "PBE0-D3(BJ)": 1.9, "r²SCAN-D4": 1.05, "LC-ωPBE-D3(BJ)": 1.69}, {"member": "Ru", "note": "[Ru(C₂H₈N₂)(H₂O)₄]³⁺ + e⁻ ⇌ [Ru(C₂H₈N₂)(H₂O)₄]²⁺.", "ωB97M-V": 0.75, "PBE0-D3(BJ)": 0.44, "r²SCAN-D4": 0.18, "LC-ωPBE-D3(BJ)": 0.44}], "agreement": {"margin": 0.05, "all methods": {"on_each_member's_sign": {"agree": 3, "disagree": 0}, "on_each_pair's_order": {"agree": 3, "disagree": 0}}, "PBE0-D3(BJ) against ωB97M-V": {"on_each_member's_sign": {"agree": 3, "disagree": 0}, "on_each_pair's_order": {"agree": 3, "disagree": 0}, "mean_difference": -0.223, "mean_absolute_difference_as_percent_of_the_mean_size": 16.3, "mean_absolute_difference_in_changes_between_members_as_percent_of_their_mean_size": 27.4}, "r²SCAN-D4 against ωB97M-V": {"on_each_member's_sign": {"agree": 3, "disagree": 0}, "on_each_pair's_order": {"agree": 3, "disagree": 0}, "mean_difference": -0.77, "mean_absolute_difference_as_percent_of_the_mean_size": 56.1, "mean_absolute_difference_in_changes_between_members_as_percent_of_their_mean_size": 25.6}, "LC-ωPBE-D3(BJ) against ωB97M-V": {"on_each_member's_sign": {"agree": 3, "disagree": 0}, "on_each_pair's_order": {"agree": 3, "disagree": 0}, "mean_difference": -0.187, "mean_absolute_difference_as_percent_of_the_mean_size": 13.6, "mean_absolute_difference_in_changes_between_members_as_percent_of_their_mean_size": 24.8}}}]}